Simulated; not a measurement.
{"formula": "HgBeTe2", "space_group": "Pmc2_1", "property": "spontaneous polarisation and its reversal", "method": {"name": "r²SCAN+rVV10, by the Berry phase along a path from a relaxed non-polar structure, at 0 K", "program": "The DFT code, with our own scripts for that structure, the path, the branch and the barrier", "known_error": "In our tests on 22 ferroelectric phases, the polarisation at 0 K was typically 28% from the one measured at finite temperature and usually too high, by half or more in all five with barriers under 5 meV per atom. At worst it was 6.6 times the measured one in SrBi₂Ta₂O₉ and 3.5 times in Sn₂P₂S₆, or 1.9 and 2.3 times other published values, which we took up only after seeing those misses. No measurement tests the barrier or the field."}, "notes": ["The polarisation is the change from the reference, a non-polar structure halfway to the reversed crystal, on the one branch that the Berry phase follows over 7 points of a path from there to the crystal, which are interpolated and not relaxed. It is the charge that this route carries, and one that moves other atoms, or turns whole molecules, can give another size or the opposite sign.", "The reference was relaxed with its symmetry held, and is given with its own axes, origin and order of sites.", "The shifts of the crystal's sites run from the reference to the crystal, and are measured from the mean of the Te atoms.", "The reference is the top of the path. Another route could be easier.", "The ideal field comes from the path's steepest slope of the energy against the polarisation, with the whole crystal turning over at once. Real crystals switch at far lower fields, by moving the walls between domains, if they don't break down first.", "The search went on to far references, which take a large shear, or a shift of over 1.2 Å for some atom or 0.56 Å as a root mean square.", "Of three far references that were found, DFT was given only the one that a learned potential, PET-OMat, chose after relaxing each itself. No value here is the potential's.", "References were sought only in the crystal's primitive cell. An antipolar order that needs a larger cell wasn't tried, and could lie far lower, even below the crystal.", "Spin–orbit coupling, which the path leaves out, may narrow the gap along it, and if it closes the gap the polarisation doesn't hold.", "The tests that give the known error had no compound of Hg.", "Beside a near reference, a far one is taken for the top of the polar well only where a firm path with a low barrier leads to it.", "The remaining notes are on the crystal's structure and ground state.", "Without spin–orbit coupling, a narrow gap in r²SCAN+rVV10 of a compound of Sb, Te, Hg or Tl can be too wide as well as too narrow.", "With spin–orbit coupling a gap in r²SCAN+rVV10 is usually too narrow, so it needn't be nearer the real one than the gap without."], "values": {"spontaneous_polarisation_μC_per_cm2": 53.0, "switching_barrier_upper_bound_meV_per_atom": 239, "polar_well_depth_upper_bound_meV_per_atom": 239, "ideal_switching_field_upper_bound_MV_per_cm": 35.8, "its_components_along_the_axes_μC_per_cm2": {"c": 53.0}, "quanta_between_branches_μC_per_cm2": {"c": 50.8}, "shifts_along_the_polarisation_Å": {"Hg": 0.96, "Be": 0.88, "Te1": 0.21, "Te2": -0.21}, "reference_band_gap_eV": 0.58, "reference_energy_above_the_crystal_meV_per_atom": 239, "reference_structure": {"space_group": "Pmma", "cell": {"a": 7.434, "b": 4.342, "c": 7.675}, "sites": [["Hg", "2e", 0.25, 0, 0.1464], ["Be", "2f", 0.25, 0.5, 0.6598], ["Te", "2e", 0.25, 0, 0.7953], ["Te", "2f", 0.25, 0.5, 0.357]]}}, "structure": {"cell": {"a": 4.214, "b": 7.481, "c": 7.079}, "sites": [["Hg", "2a", 0, 0.1721, 0], ["Be", "2b", 0.5, 0.343, 0.4889], ["Te", "2a", 0, 0.19, 0.3944], ["Te", "2b", 0.5, 0.3668, 0.8352]], "relaxed_in": "r²SCAN+rVV10", "starting_structure": "a calculated one from the Alexandria database"}, "ground_state": {"method": "r²SCAN+rVV10", "program": "dft", "energy_above_hull_meV_per_atom": 36, "magnetic_order": "none"}, "notes_on_the_results": {"notes": ["The path has a gap at every point that was calculated.", "A far one, in space group P-1, lies 219 meV per atom above the crystal. It gives no polarisation, since it has no gap, or one under 0.15 eV, in r²SCAN+rVV10 (whose gaps are usually too narrow)."]}, "run_times": {"this_property": ["r²SCAN+rVV10 relaxation, 4 runs (8 atoms): from 12 s (90 k-points, 8 steps) to 37 s (192 k-points, 8 steps) on 16 vCPUs (AMD EPYC), summing to 91 s.", "r²SCAN+rVV10 single point with band energies (8 atoms, 90 k-points, bands at 121 k-points): 12 s on 16 vCPUs (AMD EPYC).", "r²SCAN+rVV10 single point with band energies, 2 runs (8 atoms, 90 k-points): 11 s (bands at 10 k-points) and 12 s (bands at 20 k-points) on 4 vCPUs (AMD EPYC).", "r²SCAN+rVV10 single point with Berry-phase polarisation, 7 runs (8 atoms, 270 k-points): 22 to 28 s each on 4 vCPUs (AMD EPYC), summing to 2.9 min.", "The learned potential PET-OMat, screening of polarisation-switching paths (8 atoms, 3 paths): 18 s on 4 vCPUs (AMD EPYC).", "r²SCAN+rVV10 single point (8 atoms, 432 k-points): 19 s on 16 vCPUs (AMD EPYC).", "Together these used 47 vCPU-minutes."]}}